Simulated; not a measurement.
{"formula": "ZrP2O7", "space_group": "Pnnm", "property": "lattice thermal conductivity", "of": {"temperature_K": 300}, "method": {"name": "harmonic phonons by finite displacements in r²SCAN", "program": "Our DFT code for the forces and phonopy 4.13 for the interpolation, with our own scripts for the force constants and sums", "known_error": "In our tests of r²SCAN, 11 of 136 crystals with a measured structure had an imaginary mode, and in 7 crystals whose lowest mode was at 20i to 73i cm⁻¹, VASP's lay within 9 cm⁻¹ of it."}, "notes": ["Wavevectors q are in the reciprocal axes of the conventional cell.", "The remaining notes are on the crystal's structure and ground state.", "A real form can lie above another if it is made at high pressure or temperature. DFT can also misrank two forms, as r²SCAN puts rutile above anatase, and hcp Co above bcc.", "The gap in r²SCAN is typically 20 to 30% too narrow, by our tests."], "caution": "Some of these results are doubtful; see the notes after them.", "values": {"conductivity_W_per_m_K": null}, "structure": {"cell": {"a": 6.797, "b": 8.482, "c": 5.442}, "sites": [["Zr", "2a", 0, 0, 0], ["P", "4g", 0.1889, 0.3932, 0], ["O", "2c", 0, 0.5, 0], ["O", "4g", 0.1189, 0.2242, 0], ["O", "8h", 0.198, 0.933, 0.2691]], "relaxed_in": "r²SCAN", "starting_structure": "a measured one from the Crystallography Open Database"}, "ground_state": {"method": "r²SCAN", "program": "our DFT code", "energy_above_hull_meV_per_atom": 19, "magnetic_order": "none"}, "notes_on_the_results": {"notes": ["No conductivity was calculated, since the Boltzmann equation needs every phonon to be real.", "There are imaginary modes at 8 of the 8 wavevectors that were calculated. The lowest calculated mode is 82i cm⁻¹ at q = (1/2, 0, 0). It has 96% of its kinetic energy on O. O moves furthest. So the crystal would distort at 0 K, unless zero-point motion prevents it. Heat can make such a structure stable, which harmonic phonons can't show.", "The remaining notes are on the crystal's structure and ground state.", "Its volume ends 6% larger than in the measured structure from which it began, which is beyond the usual error.", "The crystal lies 19 meV per atom above another structure of this formula, one built by analogy with a form of HfP₂O₇, in space group P2_1/c."]}, "run_times": {"this_property": ["Our DFT code, r²SCAN single point (20 atoms, 64 k-points): 19 s on 4 vCPUs (AMD EPYC).", "Our DFT code, r²SCAN single point, 82 runs: from 8 s (20 atoms, 64 k-points) to 42 s (40 atoms, 32 k-points) on 16 vCPUs, summing to 26 min.", "Our DFT code, r²SCAN DFPT permittivity and Born charges with their ground state (20 atoms, 36 k-points, further k-points of its own for the field's response): 10 s on 16 vCPUs (AMD EPYC).", "phonopy, phonon spectrum and thermal properties from given force constants (20 atoms): 8 s on 4 vCPUs (Intel Xeon).", "phonopy, phonon density of states from given force constants (20 atoms): 2 s on 4 vCPUs (Intel Xeon).", "Together these used 6.9 vCPU-hours."]}}